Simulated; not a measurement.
{"formula": "YIrZn4", "space_group": "F-43m", "property": "spin–orbit splittings at the band edges", "method": {"name": "r²SCAN with spin–orbit coupling", "program": "dft", "known_error": "In our tests on 11 semiconductors with no atom heavier than tellurium, r²SCAN's split-off energies were typically 5% under the measured ones (in Carrier and Wei, arXiv:cond-mat/0403409), while its gaps are usually too narrow, and its spin splittings have had only one test against measurement (Sakano et al., arXiv:1205.3005)."}, "notes": ["The bands, and so the gap, were made self-consistent with spin–orbit coupling, with no atom moved.", "Coordinates of k are in the reciprocal axes of the conventional cell.", "The remaining notes are on the crystal's structure and ground state.", "In an intermetallic compound, boride, carbide or silicide of a transition metal, the gap in r²SCAN can be too wide as well as too narrow."], "values": {"r²SCAN_gap_without_the_coupling_eV": 0.84, "r²SCAN_gap_with_the_coupling_eV": 0.87, "valence_top_at": "W", "conduction_bottom_at": "near k = (1, 0.08, 0.08)", "valence_spin_splitting_meV": 2, "conduction_spin_splitting_meV": 53, "conduction_spin_splitting_coefficient_α_eV_Å": 0.28}, "structure": {"cell": {"a": 7.156}, "sites": [["Y", "4a", 0, 0, 0], ["Ir", "4c", 0.25, 0.25, 0.25], ["Zn", "16e", 0.6238, 0.6238, 0.6238]], "relaxed_in": "r²SCAN", "starting_structure": "a calculated one from the Alexandria database"}, "ground_state": {"method": "r²SCAN", "program": "dft", "energy_above_hull_meV_per_atom": 0, "magnetic_order": "none"}, "notes_on_the_results": {"notes": ["Without the coupling, neither edge is a threefold level that lies clear of the other bands, so no split-off energy is given.", "Spins at the valence edge: the band's two branches lie 2.0 meV apart. The edge is a valley away from the k-points at which time reversal makes them meet, so it has no linear coefficient.", "Spins at the conduction edge: the band's two branches lie 53 meV apart. The edge lies 0.103 Å⁻¹ from X, where time reversal makes them meet, and 14 meV lower than the band there. Near X they part by 2αk, with a linear coefficient α of 0.28 eV Å across [1 0 0] and next to nothing along it. The spins turn the opposite way to k as k goes round the point, in Dresselhaus's pattern. Their component along any one axis makes up at most 50% of their squared length, with each direction of k weighted by its splitting squared. The points that are equivalent to it, or nearly, have other axes, and over them all the share is 33%. Rashba's pattern makes up 0% of the spins' squared length, with the same weights."]}, "run_times": {"this_property": ["r²SCAN+SOC single point with band energies (6 atoms, 5×5×5 k-mesh, with a search for the band edges over many further k-points): 8 s on 16 vCPUs (AMD EPYC)."]}}